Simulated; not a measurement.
{"formula": "NiV2O6", "space_group": "Amm2", "property": "refractive index and optical absorption", "method": {"name": "r²SCAN+U by independent particles, moved to HSE06's gap, without excitons, local fields, phonons or spin–orbit coupling", "program": "dft", "known_error": "We have no test on magnets, and in our tests on 54 other crystals with direct gaps over 1.2 eV, it missed the refractive index measured below the gap by 3% on average."}, "notes": ["In a magnet one shift for all transitions is crude, and those within an ion's own shell, which colour many such crystals, are missing.", "The onsets share the error of HSE06's gap. In our tests on 44 magnetic insulators of 3d metals, HSE06 missed the measured gap, mostly an edge of absorption, by 0.7 eV on average, and was usually too wide.", "The remaining notes are on the crystal's structure and ground state.", "In our tests on oxides of divalent Mn or Ni, the gap in r²SCAN with a U was mostly too narrow, by up to 1.8 eV.", "r²SCAN+U can choose the wrong magnetic order, or give one to a crystal that really has none."], "caution": "The crystal's structure or ground state is in some doubt; see the notes after the results.", "structure": {"cell": {"a": 5.146, "b": 5.434, "c": 9.304}, "sites": [["Ni", "2a", 0, 0, 0], ["V", "2a", 0, 0, 0.384], ["V", "2b", 0.5, 0, 0.5135], ["O", "2a", 0, 0, 0.2083], ["O", "2b", 0.5, 0, 0.6821], ["O", "8f", 0.2428, 0.2218, 0.4513]], "relaxed_in": "r²SCAN+U (U = 2.4 eV on Ni and 1 eV on V)", "starting_structure": "a calculated one from the Alexandria database"}, "values": {"refractive_index_at_long_wavelengths": 2.04, "electronic_permittivity": 4.15, "refractive_index_at_589_nm": 2.12, "refractive_index_at_589_nm_by_polarisation": {"along a": 2.15, "along b": 2.03, "along c": 2.17}, "birefringence_at_long_wavelengths": 0.134, "birefringence_at_589_nm": 0.132, "abbe_number": 17, "onset_of_direct_absorption_at_1_per_μm_eV": 3.37, "onset_above_band_gap_eV": 0.14, "onset_of_direct_absorption_at_10_per_μm_eV": 4.16, "direct_absorption_at_589_nm_per_μm": 0, "efficiency_of_an_ideal_solar_cell_0.5_μm_thick_by_direct_absorption_percent": 1.8}, "ground_state": {"method": "r²SCAN+U", "program": "dft", "energy_above_hull_meV_per_atom": 99, "magnetic_order": "antiferromagnetic"}, "notes_on_the_results": {"notes": ["Every transition is moved up by 1.08 eV, which makes the least direct gap 3.34 eV, as in HSE06. The band gap in HSE06 is 3.23 eV, and without phonons nothing is absorbed between the two.", "The transition across r²SCAN+U's least direct gap is forbidden or nearly so: its Kane energy 2|p|²/m is under 0.01 eV. The first transition at that point whose mean Kane energy is 1 eV or more lies 2.24 eV higher.", "Some polarisation reaches 1 per μm at 3.35 eV, and at 3.84 eV all of them do, a spread of 0.49 eV. By axis, it is first reached at 3.38 eV along a, 3.35 eV along b and 3.84 eV along c.", "Up to 10 eV, the mean ε₂, smoothed by 0.1 eV, has peaks of 6.1 at 5.6 eV and 5.7 at 8.3 eV.", "The remaining notes are on the crystal's structure and ground state.", "Another structure of this formula, a measured one (COD 2002496) in space group P-1, lies 99 meV per atom below the crystal."]}, "run_times": {"this_property": ["HSE06 single point with band energies (18 atoms, 36 k-points, bands at 5 k-points, spin-polarised): 71 s on 16 vCPUs (AMD EPYC).", "r²SCAN+U single point with independent-particle optics (18 atoms, 144 k-points, 166 bands, k·p interpolation between the k-points, spin-polarised): 1.9 min on 16 vCPUs (AMD EPYC).", "r²SCAN+U single point with independent-particle optics (18 atoms, 144 k-points, 1 k-point for the optics, 57 empty bands, spin-polarised): 52 s on 16 vCPUs (AMD EPYC).", "Together these used 63 vCPU-minutes."]}}